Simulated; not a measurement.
{"formula": "NbSe2", "space_group": "R3m", "property": "band gap", "method": {"name": "HSE06, without phonons or spin–orbit coupling", "program": "dft", "known_error": "In our tests HSE06 left no gap in two magnets that are measured to have one of about 1 eV or more."}, "notes": ["The calculation keeps the crystal's symmetry, so it could miss a gap that needs orbitals or charges to order, or atoms to pair.", "Spin–orbit coupling, which is left out, can open a gap in a partly filled 4d or 5d shell.", "An atomic sphere holds only a third to three quarters of a 4d or 5d ion's spin.", "The remaining notes are on the crystal's structure and ground state.", "r²SCAN+rVV10 can give a metal moments that are too large, or that the real one lacks, and can choose the wrong order."], "caution": "The crystal's structure or ground state is in some doubt; see the notes after the results.", "structure": {"cell": {"a": 3.473, "c": 19.378}, "sites": [["Nb", "3a", 0, 0, 0], ["Se", "3a", 0, 0, 0.2474], ["Se", "3a", 0, 0, 0.4196]], "relaxed_in": "r²SCAN+rVV10", "starting_structure": "a measured one from the Crystallography Open Database"}, "values": {"band_gap_eV": 0.0, "sizes_of_the_largest_moments_within_atomic_spheres_μB": {"Nb": 0.61}}, "measured": ["Measured on NbSe2 (2H, P63/mmc): band gap 0 eV (a metal, no gap)."], "ground_state": {"method": "r²SCAN+rVV10", "program": "dft", "energy_above_hull_meV_per_atom": 0, "band_gap_eV": 0.0, "magnetic_order": "ferromagnetic", "kind_of_order_is_decided_in_this_method": false}, "notes_on_the_results": {"notes": ["It isn't counted as a half-metal in HSE06: the minority spin has a gap of 0.64 eV, but the Fermi level lies at or beyond its upper edge.", "The remaining notes are on the crystal's structure and ground state.", "The magnetic order is undecided, since the lowest states are too close to rank with confidence.", "The gap depends on the order: in r²SCAN+rVV10 and on the same k-points, another state, with opposed spins and no net moment, has a gap of 0.26 eV."]}, "run_times": {"this_property": ["HSE06 single point with band energies (3 atoms, 256 k-points, bands at 5 k-points, spin-polarised): 46 s on 16 vCPUs (AMD EPYC).", "PBEsol+U single point (3 atoms, 49 k-points, spin-polarised): 2 s on 4 vCPUs (Intel Xeon).", "HSE06 single point (3 atoms, 256 k-points, spin-polarised): 67 s on 16 vCPUs (Intel Xeon).", "Together these used 30 vCPU-minutes."]}}